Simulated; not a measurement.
{"material": "amorphous Nb₀.₉Ti₀.₁O₂.₄₅ on SiGe", "family": "amorphous insulators on silicon, germanium and other cubic channels", "design": {"channel": "SiGe", "host": "Nb", "guest": "Ti", "share": 0.1, "nitrogen": 0}, "what": "one cell of amorphous Nb₀.₉Ti₀.₁O₂.₄₅", "formula": "Nb26Ti3O71", "method": "Quenched from the melt with the learned potential PET-MAD, which also gave the vibrations, and relaxed with its cell in r²SCAN (our DFT code). The gap with vibrations is from one snapshot, so its difference from the gap at rest is noisy. A gap is at Γ. It passes over one filled level for every 20 anions, and up to as many empty ones that are spread over fewer than ten atoms. The number of empty levels that are passed over is 0 in r²SCAN, 0 in HSE06, and in dielectric-dependent PBE0 0 at rest and 1 in the snapshot. So those four gaps may not all end on the same level. With no empty level passed over in each, and the same filled ones, the gaps would be 3.49, 4.54, 5.40 and 5.17 eV. Our DFT code is version 0.2.0, and VASP is version 6.6.1, in our patched build r10. PET-MAD gives forces in two ways, as the gradient of its energy and by a quicker direct prediction, which needn't agree with it. This cell was quenched with the gradient, and the glasses in the method's own check against measurements with the direct forces. The optical permittivity is from r²SCAN in VASP.", "check_against_measurements": {"summary": "This method failed its check, against internal photoemission from one group on 12 channels and photoemission from seven groups on silicon. Between channels, a change in the insulator's conduction edge over the channel's valence edge was 0.68 eV off (root mean square), where 0.5 was allowed and predicting no change gives 0.70. A change of insulator was 0.69 eV off for electrons, against 0.64, and 0.87 for holes, against 0.92. Without silica, both were about twice as far off as predicting no change. Against internal photoemission, the conduction edges of insulators other than silica lay 0.5 eV too low on silicon, on average, and 0.5 eV too high on germanium. Barriers for holes were 0.7 eV too high on average, and Al₂O₃'s and HfO₂'s on silicon 0.9 to 2.3 eV too high. Nine of the alloy channels weren't compared, SiGe among them. The channel's gap, which the barrier for electrons subtracts, is unchecked, as are the density, the permittivity and the bonds.", "properties": {}}, "caveats": ["By our own rule, a cell is partly crystallised if its cations' strongest Bragg peak is over half a perfect crystal's. Glassy ones have 0.15 to 0.4 of it, and some lie between.", "The hybrid's gaps of these glasses can miss those of real films by about 2 eV either way. Silica's is 9.9 eV against a measured 8.9 (Afanas'ev and Stesmans, 2000)."], "quench_ps": 13.8, "partly_crystallised": false, "density_g_cm3": 3.589, "optical_permittivity_zz": 3.83, "gap_ev": {"r2scan": 3.494, "hse06": 4.538, "dielectric_dependent_pbe0": 5.404, "dielectric_dependent_pbe0_with_vibrations": 5.3}, "cations": {"Nb": {"anions_around": 5.038, "median_bond_angstrom": 1.909}, "Ti": {"anions_around": 5.0, "median_bond_angstrom": 1.876}}, "largest_force_left_ev_angstrom": 0.048, "structure_from_learned_potential": {"lattice_angstrom": [[11.971, 0.0, 0.0], [0.0, 11.971, 0.0], [0.0, 0.0, 11.971]], "sites_fractional": [["O", 0.8757, 0.7782, 0.864], ["Nb", 0.9877, 0.8047, 0.9836], ["Nb", 0.4863, 0.9058, 0.9518], ["O", 0.5773, 0.3889, 0.3945], ["Nb", 0.3051, 0.6833, 0.412], ["O", 0.5525, 0.7228, 0.2271], ["O", 0.5802, 0.0472, 0.9185], ["Nb", 0.4464, 0.3454, 0.7517], ["O", 0.6628, 0.1663, 0.277], ["O", 0.1363, 0.7925, 0.0818], ["Nb", 0.9157, 0.1225, 0.7961], ["O", 0.6105, 0.926, 0.3232], ["O", 0.7205, 0.3647, 0.9121], ["O", 0.9073, 0.0488, 0.6735], ["O", 0.4049, 0.8015, 0.3835], ["Nb", 0.6763, 0.3206, 0.2888], ["O", 0.4388, 0.5209, 0.1892], ["O", 0.0204, 0.4407, 0.8914], ["Nb", 0.0396, 0.8369, 0.4537], ["O", 0.2639, 0.0201, 0.4624], ["O", 0.3098, 0.1549, 0.1584], ["Nb", 0.5712, 0.7871, 0.3734], ["O", 0.9375, 0.9158, 0.0835], ["O", 0.4879, 0.9695, 0.1067], ["O", 0.2611, 0.9372, 0.235], ["O", 0.1329, 0.4627, 0.1376], ["O", 0.6744, 0.3912, 0.1534], ["O", 0.3337, 0.8829, 0.9535], ["O", 0.6484, 0.7236, 0.7609], ["Nb", 0.997, 0.1191, 0.3323], ["O", 0.9864, 0.97, 0.3856], ["O", 0.8695, 0.5142, 0.4568], ["O", 0.5761, 0.8174, 0.5429], ["O", 0.8102, 0.496, 0.7438], ["O", 0.1465, 0.5293, 0.7168], ["O", 0.2968, 0.159, 0.9278], ["Ti", 0.2194, 0.1596, 0.7995], ["O", 0.7137, 0.9829, 0.1364], ["Nb", 0.5691, 0.0445, 0.2149], ["O", 0.143, 0.1423, 0.3046], ["O", 0.1563, 0.6052, 0.9594], ["O", 0.4345, 0.4177, 0.5986], ["O", 0.7804, 0.5895, 0.9271], ["Ti", 0.892, 0.3639, 0.4859], ["Nb", 0.4969, 0.6408, 0.1063], ["O", 0.2928, 0.3572, 0.3022], ["O", 0.2835, 0.7061, 0.802], ["Nb", 0.5343, 0.4942, 0.5058], ["Nb", 0.8381, 0.046, 0.08], ["O", 0.8432, 0.6824, 0.641], ["Nb", 0.7448, 0.4693, 0.0224], ["O", 0.1676, 0.7766, 0.3945], ["O", 0.1037, 0.8737, 0.593], ["Nb", 0.7896, 0.6699, 0.7887], ["O", 0.5466, 0.7765, 0.9963], ["O", 0.3597, 0.4683, 0.8019], ["Nb", 0.7623, 0.3517, 0.7373], ["O", 0.3623, 0.2263, 0.7227], ["O", 0.7374, 0.1839, 0.8035], ["O", 0.605, 0.5578, 0.0372], ["O", 0.1018, 0.8239, 0.8816], ["O", 0.3371, 0.3683, 0.0662], ["Nb", 0.2504, 0.9415, 0.5944], ["Nb", 0.0552, 0.4011, 0.7366], ["O", 0.5004, 0.2781, 0.9004], ["O", 0.4558, 0.6342, 0.667], ["Nb", 0.6385, 0.1882, 0.9292], ["O", 0.4504, 0.078, 0.3121], ["Nb", 0.2877, 0.4575, 0.2005], ["Nb", 0.2961, 0.5887, 0.7128], ["O", 0.605, 0.3517, 0.7156], ["Nb", 0.2309, 0.7519, 0.9719], ["Nb", 0.3841, 0.2244, 0.0444], ["Nb", 0.2902, 0.0617, 0.2956], ["O", 0.4641, 0.6068, 0.4272], ["O", 0.8894, 0.4612, 0.0796], ["O", 0.9642, 0.6634, 0.0467], ["O", 0.7056, 0.7097, 0.3989], ["Nb", 0.5148, 0.7785, 0.677], ["O", 0.3533, 0.6737, 0.0464], ["O", 0.962, 0.2237, 0.4347], ["Ti", 0.8013, 0.6372, 0.4999], ["O", 0.918, 0.1265, 0.1969], ["O", 0.752, 0.1797, 0.0372], ["O", 0.8141, 0.3422, 0.3408], ["O", 0.8669, 0.0338, 0.921], ["Nb", 0.0401, 0.5206, 0.0254], ["O", 0.2624, 0.5936, 0.297], ["O", 0.9183, 0.289, 0.766], ["O", 0.7852, 0.3222, 0.5801], ["O", 0.2674, 0.6255, 0.5523], ["O", 0.5307, 0.1834, 0.0953], ["O", 0.0735, 0.1221, 0.8308], ["O", 0.3612, 0.8401, 0.6119], ["O", 0.2513, 0.0351, 0.7135], ["O", 0.6649, 0.5554, 0.5549], ["O", 0.0053, 0.393, 0.5876], ["O", 0.4976, 0.8866, 0.7885], ["O", 0.164, 0.2985, 0.7476], ["O", 0.929, 0.7381, 0.4514]]}, "structure_after_r2scan": {"lattice_angstrom": [[11.746, -0.081, -0.216], [-0.081, 12.232, 0.137], [-0.216, 0.137, 11.907]], "sites_fractional": [["O", 0.881, 0.7715, 0.8686], ["Nb", 0.993, 0.8009, 0.996], ["Nb", 0.4943, 0.9099, 0.9505], ["O", 0.5758, 0.387, 0.3868], ["Nb", 0.3003, 0.6813, 0.405], ["O", 0.5419, 0.7295, 0.2261], ["O", 0.5775, 0.0545, 0.9194], ["Nb", 0.4403, 0.3503, 0.7498], ["O", 0.6652, 0.1635, 0.282], ["O", 0.1467, 0.7893, 0.0819], ["Nb", 0.9063, 0.1196, 0.7917], ["O", 0.6129, 0.9232, 0.328], ["O", 0.7219, 0.3637, 0.9109], ["O", 0.8849, 0.0507, 0.6692], ["O", 0.4005, 0.8003, 0.3832], ["Nb", 0.6712, 0.3162, 0.2831], ["O", 0.4474, 0.5266, 0.1833], ["O", 0.0145, 0.443, 0.8984], ["Nb", 0.0389, 0.8352, 0.4469], ["O", 0.2687, 0.0186, 0.4674], ["O", 0.302, 0.1607, 0.1618], ["Nb", 0.5687, 0.7851, 0.3757], ["O", 0.9372, 0.9125, 0.0845], ["O", 0.4887, 0.9709, 0.1063], ["O", 0.2329, 0.9531, 0.2403], ["O", 0.1368, 0.4588, 0.1383], ["O", 0.6646, 0.3799, 0.1425], ["O", 0.3389, 0.8807, 0.9445], ["O", 0.6571, 0.7153, 0.7631], ["Nb", 0.9966, 0.1225, 0.339], ["O", 0.9898, 0.9735, 0.3875], ["O", 0.8704, 0.5122, 0.4589], ["O", 0.5817, 0.809, 0.5432], ["O", 0.8282, 0.4889, 0.7397], ["O", 0.1378, 0.53, 0.7165], ["O", 0.2942, 0.1552, 0.927], ["Ti", 0.217, 0.1614, 0.7951], ["O", 0.7172, 0.9854, 0.1413], ["Nb", 0.5705, 0.0412, 0.2197], ["O", 0.1454, 0.1588, 0.3271], ["O", 0.151, 0.6095, 0.9623], ["O", 0.4316, 0.4241, 0.594], ["O", 0.796, 0.5755, 0.9206], ["Ti", 0.8888, 0.3624, 0.4857], ["Nb", 0.5056, 0.6472, 0.1005], ["O", 0.3135, 0.3624, 0.3045], ["O", 0.27, 0.7077, 0.7954], ["Nb", 0.5343, 0.489, 0.4967], ["Nb", 0.8419, 0.0442, 0.0804], ["O", 0.8503, 0.6785, 0.6392], ["Nb", 0.7472, 0.4664, 0.0239], ["O", 0.1614, 0.7709, 0.3844], ["O", 0.1078, 0.8678, 0.5878], ["Nb", 0.8016, 0.6645, 0.7882], ["O", 0.5596, 0.7858, 0.0011], ["O", 0.3558, 0.4699, 0.7968], ["Nb", 0.7616, 0.3532, 0.7361], ["O", 0.3519, 0.2348, 0.7151], ["O", 0.7292, 0.1869, 0.8004], ["O", 0.6235, 0.5695, 0.044], ["O", 0.0994, 0.8238, 0.8818], ["O", 0.3411, 0.3669, 0.0656], ["Nb", 0.2544, 0.9416, 0.5999], ["Nb", 0.0466, 0.4029, 0.7436], ["O", 0.4958, 0.2807, 0.8991], ["O", 0.4518, 0.642, 0.6792], ["Nb", 0.6378, 0.1931, 0.9284], ["O", 0.4492, 0.0716, 0.3116], ["Nb", 0.2986, 0.4572, 0.1974], ["Nb", 0.2886, 0.5923, 0.7099], ["O", 0.6005, 0.3578, 0.7156], ["Nb", 0.2326, 0.7546, 0.9621], ["Nb", 0.3806, 0.2241, 0.0466], ["Nb", 0.2838, 0.0691, 0.3007], ["O", 0.4638, 0.6073, 0.4265], ["O", 0.8893, 0.459, 0.093], ["O", 0.9646, 0.663, 0.0608], ["O", 0.7004, 0.7004, 0.396], ["Nb", 0.5217, 0.7779, 0.6808], ["O", 0.3636, 0.6713, 0.0262], ["O", 0.947, 0.2183, 0.4378], ["Ti", 0.8022, 0.632, 0.4993], ["O", 0.9288, 0.1246, 0.1933], ["O", 0.7548, 0.1779, 0.0381], ["O", 0.8117, 0.3481, 0.3334], ["O", 0.8617, 0.0346, 0.9203], ["Nb", 0.0392, 0.5223, 0.03], ["O", 0.2648, 0.5916, 0.2895], ["O", 0.9148, 0.2847, 0.7692], ["O", 0.7786, 0.3233, 0.5775], ["O", 0.2639, 0.6259, 0.5482], ["O", 0.5276, 0.182, 0.0994], ["O", 0.0693, 0.1179, 0.8173], ["O", 0.3689, 0.8448, 0.6189], ["O", 0.2545, 0.0369, 0.715], ["O", 0.6654, 0.5481, 0.556], ["O", 0.0071, 0.3819, 0.5894], ["O", 0.5152, 0.8856, 0.7909], ["O", 0.1582, 0.3061, 0.7709], ["O", 0.9244, 0.7392, 0.4462]]}, "run_times": ["r²SCAN and HSE06 on the channel's crystal in our DFT code (8 atoms): 40 s on 16 vCPUs (AMD EPYC).", "melt and quench of the insulator on the channel with PET-MAD, 10 runs (218 atoms): 491 to 1,138 s each on 16 vCPUs (AMD EPYC, Intel Xeon).", "r²SCAN relaxation of the stack in our DFT code, 10 runs (218 atoms): 275 to 552 s each on 16 vCPUs (AMD EPYC, Intel Xeon).", "melt, quench and vibrations of the glass with PET-MAD, on its energy's gradient, 6 runs (100 atoms): 3,524 to 3,792 s each on 4 vCPUs (AMD EPYC).", "r²SCAN relaxation of the glass in our DFT code, 6 runs (100 atoms): 214 to 524 s each on 16 vCPUs (AMD EPYC, Intel Xeon).", "levels of the glass in our DFT code, once with HSE06 and twice with dielectric-dependent PBE0, 6 runs (100 atoms): 259 to 1,019 s each on 16 vCPUs (AMD EPYC, Intel Xeon)."]}